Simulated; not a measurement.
{"formula": "Rb2PmBiS4", "space_group": "P2/m", "property": "effective masses", "method": {"name": "r²SCAN+rVV10 without spin–orbit coupling or phonons, as the bare bands' conductivity masses, averaged over each edge's carriers at 300 K", "program": "Our DFT code and BoltzTraP2 26.3.1", "known_error": "Without spin–orbit coupling, masses in compounds of Tl, Pb, Bi, Po or At can be far off, and in our tests on two lead chalcogenides were about four times the measured ones or more."}, "notes": ["A carrier's mass is the harmonic mean over directions.", "The distance to the next band is the least at one k-point, among the states within 0.1 eV of the edge.", "Spin–orbit coupling on its heavy atoms can change the masses markedly.", "Real 4f levels, which are left out, can lie within the gap, and then take the place of a band edge.", "Coordinates of k are in the reciprocal axes of the conventional cell.", "The remaining notes are on the crystal's structure and ground state.", "Pm is calculated as trivalent, with its 4f electrons held in the core, so their moment and levels are left out. Its PAW file is pslibrary's, regenerated with an added f projector that was set by agreement with VASP.", "Without spin–orbit coupling, the gap in r²SCAN+rVV10 of a compound of Pb, Bi or Po can be far wider than the real one, as it is in PbTe and Bi₂Te₃.", "With spin–orbit coupling a gap in r²SCAN+rVV10 is usually too narrow, so it needn't be nearer the real one than the gap without.", "The ground state's values with spin–orbit coupling are our DFT code's without it, plus the changes that VASP finds in r²SCAN, since our DFT code can't add it with our PAW files that hold 4f electrons in the core."], "caution": "The crystal's structure or ground state is in some doubt; see the notes after the results.", "structure": {"cell": {"a": 7.204, "b": 4.146, "c": 7.987, "beta": 107.36}, "sites": [["Rb", "1a", 0, 0, 0], ["Rb", "1e", 0.5, 0.5, 0], ["Pm", "1f", 0, 0.5, 0.5], ["Bi", "1g", 0.5, 0, 0.5], ["S", "2m", 0.2323, 0, 0.6998], ["S", "2n", 0.2649, 0.5, 0.2985]], "relaxed_in": "r²SCAN+rVV10", "starting_structure": "a calculated one from the Alexandria database"}, "values": {"electron_mass_mₑ": 0.46, "electron_masses_by_direction_mₑ": {"along b": 0.21, "at 4° from the normal to the bc plane": 0.72, "at 4° from c": 2.0}, "electron_density_of_states_mass_mₑ": 0.63, "effective_density_of_conduction_states_at_300_K_per_cm3": 1.3e+19, "conduction_bottom_at": "zone-boundary point k = (0, 0, 0.5)", "distance_to_the_next_conduction_band_eV": 0.37, "hole_mass_mₑ": 0.79, "hole_masses_by_direction_mₑ": {"along a": 0.32, "along b": 2.4, "normal to the ab plane": 3.8}, "hole_density_of_states_mass_mₑ": 1.2, "effective_density_of_valence_states_at_300_K_per_cm3": 3.5e+19, "valence_top_at": "zone-boundary point k = (0, 0.5, 0.5)", "distance_to_the_next_valence_band_eV": 0.52}, "ground_state": {"method": "r²SCAN+rVV10", "program": "our DFT code", "energy_above_hull_meV_per_atom": 0, "magnetic_order_without_4f_moments": "none"}, "notes_on_the_results": {"notes": ["The remaining notes are on the crystal's structure and ground state.", "The ground state's band edges weren't searched for again with spin–orbit coupling, so its gap with that may be too wide."]}, "run_times": {"this_property": ["Our DFT code, r²SCAN+rVV10 single point with band energies, 5 runs (8 atoms, 48 k-points): from 6 s (bands at 74 k-points) to 11 s (bands at 320 k-points) on 16 vCPUs (Intel Xeon), summing to 43 s.", "BoltzTraP2, band interpolation and Boltzmann transport (8 atoms, 4 bands, 595 irreducible k-points): 7 s on 4 vCPUs (AMD EPYC).", "Together these used 12 vCPU-minutes."]}}